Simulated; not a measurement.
{"formula": "MnSn2SbTe5", "space_group": "Cmc2_1", "property": "Mössbauer parameters", "of": {"nucleus": "121Sb"}, "method": {"name": "r²SCAN+rVV10", "program": "dft", "known_error": "In our tests its isomer shifts missed 16 measured ones by 0.5 mm/s on average, and its quadrupole couplings missed 83 measured ones of various elements, three of them Sb's, by 10% in the median."}, "notes": ["The parameters are for atoms at rest. Velocities are for the γ ray of 37.13 keV. The coupling is eQVzz, for the ground level's tabulated quadrupole moment Q of −543 mb (Stone, IAEA, INDC(NDS)-0833, 2021).", "The hyperfine field rests on the calculated magnetic order, leaves out its orbital and dipolar parts, and isn't given as a value. At Sb in Pd₂MnSb it was 15% too large (Phys. Rev. C 13, OSTI 7362589).", "The isomer shift is against InSb, from the density at the nucleus by a straight line that is fitted to the measured shifts of 16 sites. In our tests that line put InSb itself at +0.47 mm/s, and not at zero. How well it ranks similar crystals hasn't been tested.", "Spin–orbit coupling is left out, which can move the gradients at and beside Sn, Sb and Te. In our tests it moved some heavy elements' by next to nothing, and Bi's in Bi₂Se₃ by over half.", "The gradients are those of the magnetic state, whose order, uneven filling of the orbitals or slight distortion can give a site a gradient or an asymmetry that the structure's symmetry forbids.", "The remaining notes are on the crystal's structure and ground state.", "r²SCAN+rVV10 can choose the wrong magnetic order, or give one to a crystal that really has none."], "caution": "The crystal's structure or ground state is in some doubt; see the notes after the results.", "values": {"sites": {"Sb": {"isomer_shift_mm_per_s": -5.06, "quadrupole_coupling_mm_per_s": 6.09, "Vzz_1e21_V_per_m2": -13.9, "asymmetry": 0.05, "Vzz_axis": "at 19° to its shortest bond (to Te)", "contact_hyperfine_field_T": null}}}, "structure": {"cell": {"a": 4.241, "b": 19.151, "c": 13.777}, "sites": [["Mn", "4a", 0, 0.0342, 0], ["Sn", "4a", 0, 0.3715, 0.0975], ["Sn", "4a", 0, 0.3886, 0.752], ["Sb", "4a", 0, 0.2835, 0.435], ["Te", "4a", 0, 0.0312, 0.6711], ["Te", "4a", 0, 0.0976, 0.424], ["Te", "4a", 0, 0.1569, 0.096], ["Te", "4a", 0, 0.2344, 0.7872], ["Te", "4a", 0, 0.4272, 0.3895]], "relaxed_in": "r²SCAN+rVV10", "starting_structure": "a calculated one from the Alexandria database"}, "ground_state": {"method": "r²SCAN+rVV10", "program": "dft", "energy_above_hull_meV_per_atom": 77, "magnetic_order": "antiferromagnetic"}, "notes_on_the_results": {"notes": ["At Sb the calculation gives a contact hyperfine field of size 4.3 T.", "By Löwdin's projections, Sb's valence shell holds 1.89 s and 2.79 p electrons, of which the p orbital along the axis of Vzz holds 0.99 electrons, and the two across it 0.90 each on average. These counts move charge from anions to cations, so they compare only between sites with like neighbours, and to about 0.03 electron. In our tests an imbalance of under 0.2 electron followed the gradient poorly. In a few test crystals an s electron was worth about −19 mm/s of shift, and a p electron +1.", "The remaining notes are on the crystal's structure and ground state.", "Calculated moments can open a gap as narrow as this crystal's in one that is really a metal, as r²SCAN's do in TaSe₂, though a real gap may also be wider."]}, "run_times": {"this_property": ["r²SCAN+rVV10 single point with electric field gradients, 2 runs (36 atoms, spin-polarised): 5.0 min (48 k-points) and 6.9 min (96 k-points) on 16 vCPUs (AMD EPYC).", "r²SCAN+rVV10 single point (36 atoms, 96 k-points, spin-polarised): 13 min on 16 vCPUs (Intel Xeon).", "Together these used 6.6 vCPU-hours."]}}